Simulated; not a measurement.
{"series": "Selective deposition: Ru(C₆H₆)(chd) [(benzene)(1,3-cyclohexadiene)ruthenium], with no inhibitor, on two surfaces. The first is bare Ru(0001), and the second is each member in turn", "what_changes": "the second surface", "about": "These values are gathered from the members' own records, and the series may have further members that aren't given here. A pair of members is compared in the methods that have both. The methods disagree on it if two put it in opposite orders, each by more than any stated margin, and it's otherwise too close to tell if one is within that margin. Signs are counted likewise. A percentage is null where the mean size is within the margin. Agreement between methods doesn't show that they're right.", "quantities": [{"quantity": "the precursor's binding energy on the first clean surface less that on the second, in eV, which is negative where the first binds it more strongly", "methods_and_checks": ["Plane-wave PAW DFT, on periodic slabs. Learned potentials quenched any glass and proposed the poses and paths, and r²SCAN+rVV10 refined the lowest, so it gives the structures, bond lengths and charges. The other functionals' energies are single points on those structures, with hybrids only where the slab has a gap. A lower pose or path may exist, and only a few sorts of first reaction were searched. This method's transition states missed our check against measurements: r²SCAN+rVV10 put 18 of 19, mostly of small molecules on silicon and metals, lower against the gas than experiments do, and was off by 0.38 eV on average (76% of their mean size, or 3.7 decades in a rate at 250 °C), and rev-vdW-DF2 by 0.30 eV (59%). A second check judged r²SCAN+rVV10's mean errors by pass marks that we fixed beforehand. Its measurements are mostly of small molecules, and its desorptions mostly of weakly bound ones, near 200 K. The 55 free-energy barriers to desorption from metals were 22% off, mostly too high, which passes, but is no better than guessing one value for all (rev-vdW-DF2 was 30% off, mostly too low, and misses). Without Au and Ag r²SCAN+rVV10's error is 32%, which would miss. The 31 on bare oxides and graphite were 18% off, which passes (rev-vdW-DF2 was 29% off, and misses). The 20 prefactors of desorption were 1.5 decades off, mostly too high, which only just passes, but is no better than guessing one value for all. The 16 free-energy barriers to a first reaction on metals were 26% off, mostly too low, which misses (rev-vdW-DF2 was 26% off, mostly too low, and misses). The 14 free-energy barriers to a layer's decomposition on metals were 51% off, mostly too high, which misses, and is no better than guessing one value for all (rev-vdW-DF2 was 50% off, and misses). The worst was four times too high, in a perfect layer that left its fragments no free site, and 3 more layers gave no value. The 10 chances that a precursor reacts at a collision were 4.2 decades off, too high in 8, which misses, and is no better than guessing one value for all (rev-vdW-DF2 was 4.0 decades off, too high in 8, and misses). About half of those references are our estimates from the dose that saturates a face, whereas the calculation is for its best site. The 12 chances that H₂ or CH₄ reacts at a collision with a metal were 1.6 decades off, too high in 12, which passes (rev-vdW-DF2 was 1.0 decades off, too high in 10, and passes). The 43 full layers' densities were 27% off, which misses. On metals the outcome was right for 42 of 43 molecules that react on heating, and 18 of 27 that leave whole, which misses. Another 5 of its slowest cases hadn't ended. No rate was checked for a precursor of Mo, Ru or Hf, on a native oxide, or for any precursor on a layer. These are calculated steps on ideal slabs, and no forecast of whether or where a film grows, even where the methods agree. A rule that we built on such steps called 22 of 50 published cases of selective deposition rightly (44%), where always saying “no selectivity” gets 25."], "members": [{"member": "AlN(0001), with NH₂ on three in four of the top Al atoms and NH₃ on the rest", "note": "Its binding on Ru(0001) has these doubts. The bound molecule comes within 2.1 Å of its periodic image, so its energy includes that contact. The bound molecule has a bond far longer than in the gas (Ru–C, by 113%), so it's only loosely called whole. Its binding, and the barriers that count from it, are those of a molecule that has already opened or partly come apart. Its binding on AlN has these doubts. ", "r²SCAN+rVV10": -3.4, "rev-vdW-DF2": -2.89, "optB88-vdW": -2.48}, {"member": "amorphous Al₂O₃ with 7.2 OH per nm²", "note": "Its binding on Ru(0001) has these doubts. The bound molecule comes within 2.1 Å of its periodic image, so its energy includes that contact. The bound molecule has a bond far longer than in the gas (Ru–C, by 113%), so it's only loosely called whole. Its binding, and the barriers that count from it, are those of a molecule that has already opened or partly come apart. Its binding on Al₂O₃ has these doubts. One of the face's protons moved to, or well towards, another atom under the bound molecule. The binding includes that, and no barrier to it was searched for. ", "r²SCAN+rVV10": -3.04, "rev-vdW-DF2": -2.61, "optB88-vdW": -2.12}, {"member": "amorphous HfO₂ with 6.7 OH per nm²", "note": "Its binding on Ru(0001) has these doubts. The bound molecule comes within 2.1 Å of its periodic image, so its energy includes that contact. The bound molecule has a bond far longer than in the gas (Ru–C, by 113%), so it's only loosely called whole. Its binding, and the barriers that count from it, are those of a molecule that has already opened or partly come apart. Its binding on HfO₂ has these doubts. ", "r²SCAN+rVV10": -2.79, "rev-vdW-DF2": -2.41, "optB88-vdW": -1.89}, {"member": "amorphous SiO₂ with 4.1 OH per nm²", "note": "Its binding on Ru(0001) has these doubts. The bound molecule comes within 2.1 Å of its periodic image, so its energy includes that contact. The bound molecule has a bond far longer than in the gas (Ru–C, by 113%), so it's only loosely called whole. Its binding, and the barriers that count from it, are those of a molecule that has already opened or partly come apart. Its binding on SiO₂ has these doubts. ", "r²SCAN+rVV10": -2.94, "rev-vdW-DF2": -2.46, "optB88-vdW": -1.94}, {"member": "amorphous Ta₂O₅ with 4.7 OH per nm²", "note": "Its binding on Ru(0001) has these doubts. The bound molecule comes within 2.1 Å of its periodic image, so its energy includes that contact. The bound molecule has a bond far longer than in the gas (Ru–C, by 113%), so it's only loosely called whole. Its binding, and the barriers that count from it, are those of a molecule that has already opened or partly come apart. Its binding on Ta₂O₅ has these doubts. ", "r²SCAN+rVV10": -2.78, "rev-vdW-DF2": -2.36, "optB88-vdW": -1.84}, {"member": "amorphous TiO₂ with 4.1 OH per nm²", "note": "Its binding on Ru(0001) has these doubts. The bound molecule comes within 2.1 Å of its periodic image, so its energy includes that contact. The bound molecule has a bond far longer than in the gas (Ru–C, by 113%), so it's only loosely called whole. Its binding, and the barriers that count from it, are those of a molecule that has already opened or partly come apart. Its binding on TiO₂ has these doubts. ", "r²SCAN+rVV10": -2.9, "rev-vdW-DF2": -2.46, "optB88-vdW": -1.95}, {"member": "hydroxylated monoclinic ZrO₂(-111), with 4.5 bridging OH per nm²", "note": "Its binding on Ru(0001) has these doubts. The bound molecule comes within 2.1 Å of its periodic image, so its energy includes that contact. The bound molecule has a bond far longer than in the gas (Ru–C, by 113%), so it's only loosely called whole. Its binding, and the barriers that count from it, are those of a molecule that has already opened or partly come apart. Its binding on ZrO₂ has these doubts. ", "r²SCAN+rVV10": -3.03, "rev-vdW-DF2": -2.65, "optB88-vdW": -2.2}, {"member": "methylated amorphous SiO₂ (a model of SiOCH), with 2.8 Si–CH₃ and 1.4 OH per nm²", "note": "Its binding on Ru(0001) has these doubts. The bound molecule comes within 2.1 Å of its periodic image, so its energy includes that contact. The bound molecule has a bond far longer than in the gas (Ru–C, by 113%), so it's only loosely called whole. Its binding, and the barriers that count from it, are those of a molecule that has already opened or partly come apart. Its binding on SiOCH has these doubts. ", "r²SCAN+rVV10": -3.2, "rev-vdW-DF2": -2.73, "optB88-vdW": -2.26}, {"member": "β-Si₃N₄(0001) with 6.0 OH and 6.0 NH per nm²", "note": "Its binding on Ru(0001) has these doubts. The bound molecule comes within 2.1 Å of its periodic image, so its energy includes that contact. The bound molecule has a bond far longer than in the gas (Ru–C, by 113%), so it's only loosely called whole. Its binding, and the barriers that count from it, are those of a molecule that has already opened or partly come apart. Its binding on hydroxylated Si₃N₄ has these doubts. ", "r²SCAN+rVV10": -3.25, "rev-vdW-DF2": -2.81, "optB88-vdW": -2.37}], "agreement": {"margin": 0.05, "all methods": {"on_each_member's_sign": {"agree": 9, "disagree": 0}, "on_each_pair's_order": {"agree": 30, "disagree": 0, "too_close_to_tell": 6}}, "rev-vdW-DF2 against r²SCAN+rVV10": {"on_each_member's_sign": {"agree": 9, "disagree": 0}, "on_each_pair's_order": {"agree": 30, "disagree": 0, "too_close_to_tell": 6}, "mean_difference": 0.439, "mean_absolute_difference_as_percent_of_the_mean_size": 14.5, "mean_absolute_difference_in_changes_between_members_as_percent_of_their_mean_size": 20.4}, "optB88-vdW against r²SCAN+rVV10": {"on_each_member's_sign": {"agree": 9, "disagree": 0}, "on_each_pair's_order": {"agree": 31, "disagree": 0, "too_close_to_tell": 5}, "mean_difference": 0.92, "mean_absolute_difference_as_percent_of_the_mean_size": 30.3, "mean_absolute_difference_in_changes_between_members_as_percent_of_their_mean_size": 21.7}}}]}